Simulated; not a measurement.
{"formula": "SrRuO3", "space_group": "Cmcm", "property": "electric field gradients and quadrupole couplings", "method": {"name": "r²SCAN", "program": "dft", "known_error": "In our tests on 74 crystals, none a known magnet or with a U, 83 quadrupole couplings lay typically 10% from the measured ones, but small ones can be far off, and in four salts with nearly degenerate d orbitals Fe's Mössbauer splittings were mostly 1.6 to 3 times too large."}, "notes": ["The gradients are for atoms at rest. Vzz is the tensor's principal value of largest size. A coupling is the size of eQVzz/h, for the isotope's tabulated quadrupole moment Q (Stone, IAEA, INDC(NDS)-0833, 2021). A site's number counts its element's sites in the structure's order.", "The gradients are those of the magnetic state, whose order, uneven filling of the orbitals or slight distortion can give a site a gradient or an asymmetry that the structure's symmetry forbids. Where it makes a site's atoms differ, the largest is given. An NQR line leaves out the hyperfine field of that order, which would split it.", "The remaining notes are on the crystal's structure and ground state.", "r²SCAN can choose the wrong magnetic order, or give one to a crystal that really has none."], "caution": "Some of these results are doubtful; see the notes after them.", "values": {"sites": {"Sr": {"Vzz_1e21_V_per_m2": 6.55, "asymmetry": 0.22, "isotope": "87Sr", "quadrupole_coupling_size_MHz": 48.3, "highest_NQR_line_MHz": 8.02}, "Ru": {"Vzz_1e21_V_per_m2": 12.5, "asymmetry": 0.1, "isotope": "101Ru", "quadrupole_coupling_size_MHz": 139, "highest_NQR_line_MHz": 41.7}, "O1": {"Vzz_1e21_V_per_m2": 7.39, "asymmetry": 0.59, "Vzz_axis": "along c", "isotope": "17O", "quadrupole_coupling_size_MHz": 4.57, "highest_NQR_line_MHz": 1.29}, "O2": {"Vzz_1e21_V_per_m2": -6.09, "asymmetry": 0.98, "isotope": "17O", "quadrupole_coupling_size_MHz": 3.77, "highest_NQR_line_MHz": 1.0}}}, "structure": {"cell": {"a": 3.203, "b": 10.173, "c": 7.458}, "sites": [["Sr", "4c", 0, 0.2497, 0.25], ["Ru", "4a", 0, 0, 0], ["O", "4c", 0, 0.9441, 0.25], ["O", "8f", 0, 0.3784, 0.5447]], "relaxed_in": "r²SCAN", "starting_structure": "a calculated one from the Materials Project"}, "ground_state": {"method": "r²SCAN", "program": "dft", "energy_above_hull_meV_per_atom": 33, "magnetic_order": "antiferromagnetic"}, "notes_on_the_results": {"notes": ["By Löwdin's projections, O1's p orbital along the axis of Vzz holds 1.52 electrons, and the two across it 1.68 each on average; O2's p orbital along the axis of Vzz holds 1.73 electrons, and the two across it 1.59 each on average. These counts move charge from anions to cations, so they compare only between sites with like neighbours, and to about 0.03 electron. In our tests an imbalance of under 0.2 electron followed the gradient poorly.", "Where the asymmetry is near 1, Vzz's sign and axis say little.", "The remaining notes are on the crystal's structure and ground state.", "The crystal lies 33 meV per atom above another structure of this formula, one from the Materials Project in space group Pnma.", "Without a U, the gap in r²SCAN of a compound with moments on an open d shell can be several times too narrow.", "The ground state leaves out spin–orbit coupling, which is strong on Ru, and can change or remove the moments, and with them the order and any gap."]}, "run_times": {"this_property": ["r²SCAN single point with electric field gradients (20 atoms, 168 k-points, spin-polarised): 17 s on 16 vCPUs (AMD EPYC).", "r²SCAN single point (20 atoms, 168 k-points, spin-polarised): 20 s on 16 vCPUs (AMD EPYC).", "Together these used 9.9 vCPU-minutes."]}}